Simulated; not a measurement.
{"formula": "LaIrPdSn2", "space_group": "P4/nmm", "property": "relaxed structure and formation energy", "method": {"name": "r²SCAN", "program": "dft", "known_error": "On alloys and other crystals with few anions or none in our tests, it missed measured formation enthalpies by 0.05 eV per atom and volumes by 1.5% on average. Its competing phases and elements may have used any of our builds. Put on one zero, their energies agreed within 0.13 meV per atom in nine of ten, but about one magnetic run in fifty ended in another state."}, "notes": ["A learned potential took the relaxation's first steps, and DFT finished it. No distortion of lower symmetry was looked for, except any that an order of spins or orbitals brings, so the crystal may be unstable against one.", "The values with spin–orbit coupling rest on a further run, with no atom moved. All the others leave it out.", "The hull is built from a list of measured and predicted phases of these elements, in the same method. Most of those were relaxed by a learned potential and then loosely by DFT, which in a few left the potential's cell as it was.", "In our tests the cohesive energies of 22 transition metals missed by 0.4 eV per atom on average, and a compound carries its elements' errors in proportion.", "The states at the Fermi level are averaged over about 0.1 eV.", "A label such as Sn1 counts that element's sites, in the structure's order.", "The formation energy is relative to double hcp La, fcc Ir, fcc Pd (ferromagnetic in r²SCAN, unlike the real metal; the moments lower that metal by about 10 meV per Pd atom) and grey Sn.", "r²SCAN puts grey tin, the reference for Sn, about 0.1 eV per atom too far below white tin, the metal (against the real difference in Mehl et al., arXiv:2010.07168). So a metal's formation energy can be about 0.1 eV too high for each Sn atom, as our fit to measured intermetallics also finds, with a wide scatter. That changes its energy above the hull only where elemental Sn is a competing phase."], "caution": "Some of these results are doubtful; see the notes after them.", "values": {"formation_energy_eV_per_atom": -0.763, "energy_above_hull_meV_per_atom": 29, "cohesive_energy_eV_per_atom": 5.1, "band_gap_eV": 0.0, "states_at_fermi_level_per_eV_per_atom": 0.45, "unenhanced_sommerfeld_coefficient_mJ_per_K2_per_mol_of_atoms": 1.07, "density_g_per_cm3": 10.1, "volume_Å3_per_atom": 22.19, "magnetic_order": "none", "formation_energy_with_spin_orbit_eV_per_atom": -0.753, "band_gap_with_spin_orbit_eV": 0.0, "states_at_fermi_level_with_spin_orbit_per_eV_per_atom": 0.45, "dimensions_of_bonding": 3, "is_polar": false, "nearest_neighbours_Å": {"Pd–Sn": 2.61, "Ir–Sn": 2.65, "La–Sn": 3.39}, "neighbours": {"La": "8 Sn (4 at 3.39 and 4 at 3.66 Å), 4 Pd at 3.44 Å and 4 Ir at 3.48 Å [1 more Sn at 4.09 Å]", "Ir": "4 Sn at 2.65 Å, 4 Ir at 3.16 Å and 4 La at 3.48 Å", "Pd": "5 Sn (1 at 2.61 and 4 at 2.70 Å) and 4 La at 3.44 Å", "Sn1": "4 Pd at 2.70 Å, 4 Sn at 3.16 Å and 4 La at 3.66 Å [distorted cuboctahedron]", "Sn2": "1 Pd at 2.61 Å, 4 Ir at 2.65 Å and 4 La at 3.39 Å"}, "lowest_mixture_of_other_formulas": [{"formula": "LaIr2Sn2", "space_group": "P4/nmm", "share_of_atoms": 0.5, "formation_energy_eV_per_atom": -0.68, "structure_is_by_analogy": true}, {"formula": "LaPd2Sn2", "space_group": "P4/nmm", "share_of_atoms": 0.5, "formation_energy_eV_per_atom": -0.861, "structure_is_by_analogy": true}], "energy_above_that_mixture_meV_per_atom": 8}, "structure": {"origin_choice": 2, "cell": {"a": 4.465, "c": 11.129}, "sites": [["La", "2c", 0.25, 0.25, 0.2395], ["Ir", "2a", 0.75, 0.25, 0], ["Pd", "2c", 0.25, 0.25, 0.6372], ["Sn", "2b", 0.75, 0.25, 0.5], ["Sn", "2c", 0.25, 0.25, 0.8721]], "relaxed_in": "r²SCAN", "before_relaxation": {"source": "a calculated one from the Open Quantum Materials Database", "space_group": "P4/nmm", "origin_choice": 2, "cell": {"a": 4.508, "c": 11.089}, "sites": [["La", "2c", 0.25, 0.25, 0.2385], ["Ir", "2a", 0.75, 0.25, 0], ["Pd", "2c", 0.25, 0.25, 0.6367], ["Sn", "2b", 0.75, 0.25, 0.5], ["Sn", "2c", 0.25, 0.25, 0.8715]]}}, "notes_on_the_results": {"notes": ["The crystal lies 29 meV per atom above another structure of this formula, one from OQMD in space group P2_1/m. That structure has a formation energy of −0.792 eV per atom and 22.5 Å³ per atom, and is listed with 10 atoms in its primitive cell. On its own mesh of k-points, that structure's gap is zero in r²SCAN.", "No lower state came from starting with parallel or opposed spins."]}, "run_times": {"relaxation_and_ground_state": ["The learned potential PET-MAD, first guess at the structure, which DFT may not use (10 atoms): 9 s on 4 vCPUs (AMD EPYC).", "r²SCAN single point, 9 runs: from 16 s (10 atoms, 75 k-points, spin-polarised) to 75 s (20 atoms, 72 k-points, spin-polarised, light settings) on 4 vCPUs (Intel Xeon), summing to 6.0 min.", "r²SCAN single point, 2 runs (20 atoms, 72 k-points, spin-polarised, light settings): 25 to 32 s each on 16 vCPUs (Intel Xeon).", "r²SCAN relaxation (10 atoms, 196 k-points, 6 steps): 17 s on 16 vCPUs (Intel Xeon).", "r²SCAN single point with band energies (10 atoms, 196 k-points, bands at 121 k-points): 16 s on 16 vCPUs (Intel Xeon).", "r²SCAN single point with density of states (10 atoms, 147 k-points, 1,176-point k-mesh for the density of states): 8 s on 16 vCPUs (Intel Xeon).", "r²SCAN+SOC single point with density of states (10 atoms, 147 k-points, 1,176-point k-mesh for the density of states): 50 s on 16 vCPUs (Intel Xeon).", "Together these used 64 vCPU-minutes."]}}